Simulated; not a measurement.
{"formula": "BaCuTe2O7", "space_group": "Ama2", "property": "infrared spectrum", "method": {"name": "r²SCAN, from the harmonic vibrations at Γ and the Born charges, with those charges from Berry phases, and with the electronic permittivity in HSE06", "program": "dft", "known_error": "In our tests of r²SCAN on 200 measured infrared and Raman lines of 41 crystals, half of the frequencies were within 1.6% and nine in ten within 7%, soft ones worst, but no intensity was compared with a measurement; none of those tests was on a magnet."}, "notes": ["In our tests HSE06's electronic permittivity was 5% below the measured one in MnO, and 7 to 25% below PBEsol+U's in four oxides.", "By symmetry, the optical modes are 13A2, seen in Raman spectra alone; and 18A1 + 13B1 + 19B2, seen in both Raman and infrared spectra.", "Only a few kinds of bond are examined in naming a mode's motion, so it may also stretch others.", "The magnetic order has less symmetry than the atoms, and the modes are averaged over its domains, so any splitting that it causes is left out.", "The lines are at their harmonic, transverse frequencies. Stability away from Γ wasn't calculated. Intensities are areas, averaged over directions and for a mole of the formula as it's written. A relative one has the largest as 100, and is null where symmetry forbids the line. Brackets give the direction of the field that is absorbed. Only the main shares of the kinetic energy are given.", "The values leave out spin–orbit coupling.", "The remaining notes are on the crystal's structure and ground state.", "r²SCAN can choose the wrong magnetic order, or give one to a crystal that really has none."], "caution": "Some of these results are doubtful; see the notes after them.", "structure": {"cell": {"a": 5.492, "b": 15.6, "c": 7.226}, "sites": [["Ba", "4b", 0.25, 0.2094, 0], ["Cu", "4b", 0.25, 0.1317, 0.4908], ["Te", "4b", 0.25, 0.4224, 0.7407], ["Te", "4b", 0.25, 0.4289, 0.2448], ["O", "4a", 0, 0, 0.1331], ["O", "4b", 0.25, 0.3665, 0.4991], ["O", "4b", 0.25, 0.4811, 0.9738], ["O", "8c", 0.0023, 0.3435, 0.8109], ["O", "8c", 0.0073, 0.1449, 0.6879]], "relaxed_in": "r²SCAN", "starting_structure": "a measured one from the Crystallography Open Database"}, "values": {"infrared_active_lines": 50, "strongest_line_cm-1": 401, "its_intensity_km_per_mol": 1056, "total_intensity_km_per_mol": 7750, "highest_polar_longitudinal_frequency_cm-1": 787, "lines": [{"frequency_cm-1": 58, "symmetry": "B2 (∥ b)", "relative_intensity": 0, "raman_active": true, "kinetic_energy": "Te 63%"}, {"frequency_cm-1": 65, "symmetry": "B1 (∥ a)", "relative_intensity": 3, "raman_active": true, "kinetic_energy": "O 71%, Ba 20%"}, {"frequency_cm-1": 87, "symmetry": "A1 (∥ c)", "relative_intensity": 2, "raman_active": true, "kinetic_energy": "Ba 87%"}, {"frequency_cm-1": 87, "symmetry": "A2", "relative_intensity": null, "raman_active": true, "kinetic_energy": "Ba 73%, Te 18%"}, {"frequency_cm-1": 101, "symmetry": "A1 (∥ c)", "relative_intensity": 0, "raman_active": true, "kinetic_energy": "Ba 61%, Te 29%"}, {"frequency_cm-1": 102, "symmetry": "B2 (∥ b)", "relative_intensity": 0, "raman_active": true, "kinetic_energy": "Ba 50%, Te 40%"}, {"frequency_cm-1": 103, "symmetry": "A2", "relative_intensity": null, "raman_active": true, "kinetic_energy": "Te 35%, Ba 26%, Cu 22%"}, {"frequency_cm-1": 105, "symmetry": "B1 (∥ a)", "relative_intensity": 2, "raman_active": true, "kinetic_energy": "Ba 52%, O 23%, Te 15%"}, {"frequency_cm-1": 116, "symmetry": "A1 (∥ c)", "relative_intensity": 0, "raman_active": true, "kinetic_energy": "Te 46%, Cu 26%"}, {"frequency_cm-1": 117, "symmetry": "B2 (∥ b)", "relative_intensity": 14, "raman_active": true, "kinetic_energy": "Ba 75%"}, {"frequency_cm-1": 118, "symmetry": "B1 (∥ a)", "relative_intensity": 0, "raman_active": true, "kinetic_energy": "O 87%"}, {"frequency_cm-1": 120, "symmetry": "A2", "relative_intensity": null, "raman_active": true, "kinetic_energy": "O 79%, Te 18%"}, {"frequency_cm-1": 125, "symmetry": "B2 (∥ b)", "relative_intensity": 0, "raman_active": true, "kinetic_energy": "Te 55%, Ba 25%"}, {"frequency_cm-1": 129, "symmetry": "B1 (∥ a)", "relative_intensity": 0, "raman_active": true, "kinetic_energy": "Te 68%, O 25%"}, {"frequency_cm-1": 132, "symmetry": "A1 (∥ c)", "relative_intensity": 15, "raman_active": true, "kinetic_energy": "Te 41%, Cu 39%"}, {"frequency_cm-1": 153, "symmetry": "B2 (∥ b)", "relative_intensity": 1, "raman_active": true, "kinetic_energy": "Cu 82%"}, {"frequency_cm-1": 166, "symmetry": "A2", "relative_intensity": null, "raman_active": true, "kinetic_energy": "O 44%, Te 44%"}, {"frequency_cm-1": 179, "symmetry": "A1 (∥ c)", "relative_intensity": 34, "raman_active": true, "kinetic_energy": "Te 53%, Cu 25%, O 21%"}, {"frequency_cm-1": 191, "symmetry": "B2 (∥ b)", "relative_intensity": 0, "raman_active": true, "kinetic_energy": "Cu 49%, O 25%, Te 18%"}, {"frequency_cm-1": 198, "symmetry": "A1 (∥ c)", "relative_intensity": 7, "raman_active": true, "kinetic_energy": "Cu 44%, Te 27%, O 26%"}, {"frequency_cm-1": 213, "symmetry": "B1 (∥ a)", "relative_intensity": 9, "raman_active": true, "kinetic_energy": "O 92%"}, {"frequency_cm-1": 221, "symmetry": "A1 (∥ c)", "relative_intensity": 4, "raman_active": true, "kinetic_energy": "Te 58%, O 29%"}, {"frequency_cm-1": 246, "symmetry": "A2", "relative_intensity": null, "raman_active": true, "kinetic_energy": "O 87%"}, {"frequency_cm-1": 250, "symmetry": "B2 (∥ b)", "relative_intensity": 0, "raman_active": true, "kinetic_energy": "Te 71%, O 22%"}, {"frequency_cm-1": 257, "symmetry": "B1 (∥ a)", "relative_intensity": 9, "raman_active": true, "kinetic_energy": "O 81%, Cu 18%"}, {"frequency_cm-1": 264, "symmetry": "A2", "relative_intensity": null, "raman_active": true, "kinetic_energy": "O 48%, Cu 28%, Te 23%"}, {"frequency_cm-1": 288, "symmetry": "B1 (∥ a)", "relative_intensity": 46, "raman_active": true, "kinetic_energy": "O 60%, Te 31%"}, {"frequency_cm-1": 295, "symmetry": "B2 (∥ b)", "relative_intensity": 1, "raman_active": true, "kinetic_energy": "O 80%, Te 18%"}, {"frequency_cm-1": 309, "symmetry": "B1 (∥ a)", "relative_intensity": 30, "raman_active": true, "kinetic_energy": "O 69%, Cu 29%"}, {"frequency_cm-1": 320, "symmetry": "A2", "relative_intensity": null, "raman_active": true, "kinetic_energy": "O 75%, Cu 18%"}, {"frequency_cm-1": 321, "symmetry": "A1 (∥ c)", "relative_intensity": 55, "raman_active": true, "kinetic_energy": "O 83%"}, {"frequency_cm-1": 321, "symmetry": "B2 (∥ b)", "relative_intensity": 0, "raman_active": true, "kinetic_energy": "O 89%"}, {"frequency_cm-1": 340, "symmetry": "A1 (∥ c)", "relative_intensity": 9, "raman_active": true, "kinetic_energy": "O 94%"}, {"frequency_cm-1": 356, "symmetry": "A2", "relative_intensity": null, "raman_active": true, "kinetic_energy": "O 98%"}, {"frequency_cm-1": 360, "symmetry": "B2 (∥ b)", "relative_intensity": 6, "raman_active": true, "kinetic_energy": "O 97%"}, {"frequency_cm-1": 368, "symmetry": "B1 (∥ a)", "relative_intensity": 1, "raman_active": true, "kinetic_energy": "O 99%"}, {"frequency_cm-1": 379, "symmetry": "A1 (∥ c)", "relative_intensity": 4, "raman_active": true, "kinetic_energy": "O 89%"}, {"frequency_cm-1": 389, "symmetry": "B2 (∥ b)", "relative_intensity": 33, "raman_active": true, "kinetic_energy": "O 79%"}, {"frequency_cm-1": 392, "symmetry": "A2", "relative_intensity": null, "raman_active": true, "kinetic_energy": "O 79%, Te 20%"}, {"frequency_cm-1": 401, "symmetry": "A1 (∥ c)", "relative_intensity": 100, "raman_active": true, "kinetic_energy": "O 71%, Te 15%"}, {"frequency_cm-1": 403, "symmetry": "A2", "relative_intensity": null, "raman_active": true, "kinetic_energy": "O 91%"}, {"frequency_cm-1": 428, "symmetry": "B2 (∥ b)", "relative_intensity": 2, "raman_active": true, "kinetic_energy": "O 94%"}, {"frequency_cm-1": 442, "symmetry": "B2 (∥ b)", "relative_intensity": 14, "raman_active": true, "kinetic_energy": "O 79%"}, {"frequency_cm-1": 449, "symmetry": "B1 (∥ a)", "relative_intensity": 1, "raman_active": true, "kinetic_energy": "O 90%"}, {"frequency_cm-1": 453, "symmetry": "A1 (∥ c)", "relative_intensity": 0, "raman_active": true, "kinetic_energy": "O 84%"}, {"frequency_cm-1": 469, "symmetry": "A1 (∥ c)", "relative_intensity": 16, "raman_active": true, "kinetic_energy": "O 87%"}, {"frequency_cm-1": 470, "symmetry": "A2", "relative_intensity": null, "raman_active": true, "kinetic_energy": "O 94%"}, {"frequency_cm-1": 504, "symmetry": "B2 (∥ b)", "relative_intensity": 23, "raman_active": true, "kinetic_energy": "O 91%"}, {"frequency_cm-1": 534, "symmetry": "A1 (∥ c)", "relative_intensity": 2, "raman_active": true, "kinetic_energy": "O 86%"}, {"frequency_cm-1": 556, "symmetry": "B1 (∥ a)", "relative_intensity": 4, "raman_active": true, "kinetic_energy": "O 100%", "motion": "stretches Te–O"}, {"frequency_cm-1": 583, "symmetry": "B2 (∥ b)", "relative_intensity": 3, "raman_active": true, "kinetic_energy": "O 90%", "motion": "stretches Te–O"}, {"frequency_cm-1": 591, "symmetry": "A1 (∥ c)", "relative_intensity": 83, "raman_active": true, "kinetic_energy": "O 93%", "motion": "stretches Te–O"}, {"frequency_cm-1": 603, "symmetry": "B2 (∥ b)", "relative_intensity": 0, "raman_active": true, "kinetic_energy": "O 98%", "motion": "stretches Te–O"}, {"frequency_cm-1": 621, "symmetry": "A2", "relative_intensity": null, "raman_active": true, "kinetic_energy": "O 92%", "motion": "stretches Te–O"}, {"frequency_cm-1": 623, "symmetry": "A1 (∥ c)", "relative_intensity": 1, "raman_active": true, "kinetic_energy": "O 96%", "motion": "stretches Te–O"}, {"frequency_cm-1": 629, "symmetry": "B1 (∥ a)", "relative_intensity": 64, "raman_active": true, "kinetic_energy": "O 92%", "motion": "stretches Te–O"}, {"frequency_cm-1": 673, "symmetry": "B2 (∥ b)", "relative_intensity": 20, "raman_active": true, "kinetic_energy": "O 94%", "motion": "stretches Te–O"}, {"frequency_cm-1": 677, "symmetry": "B1 (∥ a)", "relative_intensity": 92, "raman_active": true, "kinetic_energy": "O 89%", "motion": "stretches Te–O"}, {"frequency_cm-1": 678, "symmetry": "A2", "relative_intensity": null, "raman_active": true, "kinetic_energy": "O 89%", "motion": "stretches Te–O"}, {"frequency_cm-1": 723, "symmetry": "B2 (∥ b)", "relative_intensity": 0, "raman_active": true, "kinetic_energy": "O 99%", "motion": "stretches Te–O"}, {"frequency_cm-1": 725, "symmetry": "A1 (∥ c)", "relative_intensity": 2, "raman_active": true, "kinetic_energy": "O 95%", "motion": "stretches Te–O"}, {"frequency_cm-1": 772, "symmetry": "B2 (∥ b)", "relative_intensity": 15, "raman_active": true, "kinetic_energy": "O 94%", "motion": "stretches Te–O"}, {"frequency_cm-1": 777, "symmetry": "A1 (∥ c)", "relative_intensity": 1, "raman_active": true, "kinetic_energy": "O 93%", "motion": "stretches Te–O"}]}, "ground_state": {"method": "r²SCAN", "program": "dft", "energy_above_hull_meV_per_atom": 0, "magnetic_order": "antiferromagnetic"}, "notes_on_the_results": {"notes": ["The second strongest line, at 677 cm⁻¹, is 92% as strong as the strongest, so a small error could make them change places.", "The Born charges, as means over directions and each element's atoms, are 2.89 for Ba, 1.93 for Cu, 4.68 for Te and −2.02 for O. A line's dipole needn't follow from the mean Born charges, since their principal values run from 1.09 to 2.78 for Cu, from 2.23 to 6.12 for Te and from −4.36 to −1.11 for O.", "The remaining notes are on the crystal's structure and ground state.", "Without a U, the gap in r²SCAN of a compound with moments on an open d shell can be several times too narrow."]}, "run_times": {"this_property": ["r²SCAN finite-difference Γ-point phonons with their ground state (44 atoms, 24 k-points, spin-polarised): 3.6 h on 16 vCPUs (AMD EPYC).", "r²SCAN single point with Berry-phase polarisation, 67 runs (44 atoms, 48 k-points, spin-polarised): 6.0 to 11 min each on 16 vCPUs (AMD EPYC), summing to 9.7 h.", "HSE06 single point (44 atoms, 12 k-points, spin-polarised): 2.4 min on 16 vCPUs (AMD EPYC).", "HSE06 DFPT permittivity and Born charges with their ground state (44 atoms, 12 k-points, spin-polarised): 80 min on 32 vCPUs (AMD EPYC).", "Together these used 256 vCPU-hours."]}}